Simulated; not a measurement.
{"formula": "MnSc2CrO6", "space_group": "P2_1/c", "property": "lattice thermal conductivity", "of": {"temperature_K": 600}, "method": {"name": "the phonons' Boltzmann equation with three-phonon, four-phonon and isotope scattering but none by spins, and wave-like tunnelling between branches, on forces from r²SCAN+U", "program": "The DFT code, phono3py 4.13 and FourPhonon 1.3, with our own scripts for the force constants", "known_error": "In our test of r²SCAN near 300 K on 44 crystals that are bonded in three dimensions, it lay typically 13% above single crystals' measured values and 50% above polycrystals', and one in ten was off by a factor of 2. None of those was a metal or a magnet, or held hydrogen."}, "notes": ["The crystal is taken as perfectly ordered, and any mixing of its elements on one kind of site, as in a solid solution, would usually lower the conductivity, and greatly if their masses differ widely.", "The conductivity is a mean over directions, for the perfect lattice as it is at 0 K, whether or not that survives to this temperature.", "The force constants were fitted to the forces in 70 randomly displaced supercells, with Born charges found by perturbation theory with PBEsol+U, on the crystal as relaxed in that, with a U of 2.8 eV on Cr and 3.9 eV on Mn.", "The forces are those of the antiferromagnetic state that was calculated, at 0 K. Heat that the spins carry is left out, and so is their scattering of phonons. That scattering would lower the lattice's part, above all where the spins are disordered. In our test at 300 K, MnF₂, MnO and MnTe, and NiO and Fe₂O₃ with a U, came out at 0.7 to 1.4 times their measured conductivities, but Cr₂O₃ at 3.4 times.", "The strongest bonds set the cubic forces' share, which says little of a loosely held atom.", "The carriers' medians are weighted by the heat that each mode carries, and that of the free path needn't be the product of the other two. These medians follow whichever modes still carry the heat, so more scattering can raise them.", "Branches are counted from the lowest at each wavevector.", "The phonons' mesh has 315 wavevectors, and a listed mode's share of the heat is that of all its equivalent wavevectors together. The modes nearest Γ also stand for the longer waves that the mesh misses, so their shares, and those of the lowest frequencies, depend on the mesh.", "Tunnelling between branches is in the conductivity, and is left out of the shares of the heat and of the medians.", "An element's sites are numbered in the order in which the structure lists them.", "The heat capacity and the diffusivity too are the vibrations' alone.", "Wavevectors q are in the reciprocal axes of the conventional cell.", "The remaining notes are on the crystal's structure and ground state.", "In our tests on oxides, the gap in r²SCAN with a U missed measured ones by 0.5 eV on average, and was about as often too wide as too narrow.", "r²SCAN+U can choose the wrong magnetic order, or give one to a crystal that really has none."], "structure": {"cell": {"a": 4.953, "b": 5.276, "c": 9.461, "beta": 123.51}, "sites": [["Cr", "2a", 0, 0, 0], ["Mn", "2d", 0.5, 0, 0.5], ["Sc", "4e", 0.226, 0.068, 0.7566], ["O", "4e", 0.1123, 0.1982, 0.4147], ["O", "4e", 0.24, 0.7015, 0.4295], ["O", "4e", 0.382, 0.0728, 0.2322]], "relaxed_in": "r²SCAN+U (U = 1.7 eV on Mn and 1 eV on Cr)", "starting_structure": "a guess, made by putting other elements into a known structure and scaling its cell"}, "values": {"conductivity_W_per_m_K": 4.1, "conductivity_by_axis_W_per_m_K": {"a": 4.2, "b": 5.1, "c": 3.1}, "principal_conductivities_W_per_m_K": [3.0, 4.2, 5.1], "isotopically_pure_conductivity_W_per_m_K": 4.1, "conductivity_in_100_nm_grains_W_per_m_K": 3.4, "conductivity_by_axis_within_one_100_nm_grain_W_per_m_K": {"a": 3.6, "b": 4.2, "c": 2.7}, "frequency_below_which_heat_is_carried_in_100_nm_grains_cm-1": {"50%": 105, "90%": 377}, "percent_of_heat_by_the_lowest_three_branches_in_100_nm_grains": 60, "lattice_thermal_diffusivity_mm2_per_s": 1.1, "isochoric_heat_capacity_MJ_per_m3_K": 3.71, "heat_carriers": {"median_free_path_nm": 15, "median_speed_km_per_s": 4.2, "median_lifetime_ps": 2.9, "percent_of_heat_capacity_that_carries_half_the_heat": 0.45}, "frequency_below_which_heat_is_carried_cm-1": {"50%": 88, "90%": 339}, "percent_of_heat_by_frequency_cm-1": {"0 to 50": 14, "50 to 100": 40, "100 to 150": 19, "150 to 200": 7, "200 to 250": 5, "250 to 300": 4, "300 to 350": 3, "350 to 400": 2, "400 to 450": 1, "450 to 500": 1, "over 500": 5}, "percent_of_heat_by_branch": {"1": 18, "2": 24, "3": 26, "4": 3, "5": 2, "6": 1, "7 to 60": 25}, "modes_that_carry_the_most_heat": [{"branch": 3, "at": "q = (0, 1/7, 0)", "equivalent_wavevectors": 2, "frequency_cm-1": 86, "speed_km_per_s": 9.4, "lifetime_ps": 9.7, "percent_of_heat": 7.3}, {"branch": 3, "at": "q = (1/9, 0, −1/45)", "equivalent_wavevectors": 2, "frequency_cm-1": 71, "speed_km_per_s": 8.1, "lifetime_ps": 9.7, "percent_of_heat": 4.5}, {"branch": 3, "at": "q = (0, 1/7, 1/5)", "equivalent_wavevectors": 4, "frequency_cm-1": 103, "speed_km_per_s": 8.1, "lifetime_ps": 4.0, "percent_of_heat": 3.5}, {"branch": 2, "at": "q = (1/9, 1/7, −1/45)", "equivalent_wavevectors": 4, "frequency_cm-1": 60, "speed_km_per_s": 4.7, "lifetime_ps": 12, "percent_of_heat": 3.4}, {"branch": 1, "at": "q = (0, 0, 1/5)", "equivalent_wavevectors": 2, "frequency_cm-1": 37, "speed_km_per_s": 4.3, "lifetime_ps": 22, "percent_of_heat": 3.0}, {"branch": 2, "at": "q = (1/9, 1/7, −2/9)", "equivalent_wavevectors": 4, "frequency_cm-1": 58, "speed_km_per_s": 4.5, "lifetime_ps": 9.2, "percent_of_heat": 2.5}, {"branch": 3, "at": "q = (1/9, 0, −2/9)", "equivalent_wavevectors": 2, "frequency_cm-1": 66, "speed_km_per_s": 7.4, "lifetime_ps": 5.4, "percent_of_heat": 2.1}, {"branch": 2, "at": "q = (0, 0, 1/5)", "equivalent_wavevectors": 2, "frequency_cm-1": 39, "speed_km_per_s": 4.6, "lifetime_ps": 13, "percent_of_heat": 2.0}], "heat_capacity_weighted_anharmonic_linewidth_percent_of_frequency": 3.9, "cubic_forces_at_classical_thermal_displacements_percent_of_harmonic": 20, "four_phonon_percent_of_heat_carrying_phonons_scattering": 13, "tunnelling_percent_of_conductivity": 25}, "ground_state": {"method": "r²SCAN+U", "program": "dft", "energy_above_hull_meV_per_atom": 39, "magnetic_order": "antiferromagnetic"}, "notes_on_the_results": {"notes": ["The direction of the lowest principal value lies 12° from the normal to a and b.", "The conductivity would be 12% higher without four-phonon scattering, and unchanged in the relaxation-time approximation.", "Our own correction for the longest sound waves, which phono3py's mesh samples poorly, gives 14% of the conductivity.", "The grains' walls are taken to scatter every phonon. The conductivity in grains includes 1.0 W/(m K) of tunnelling, which was calculated again with the walls' scattering added to the modes' widths. The values by axis within one grain include tunnelling.", "Tunnelling isn't calculated again for the mean values without four-phonon scattering and with one isotope of each element, but is held at 1.0 W/(m K).", "By the fitted force constants, the lowest optical mode at Γ is 129 cm⁻¹, with 41% of its kinetic energy on Mn, 29% on O (15% on O2 and 14% on O1), 17% on Sc and 13% on Cr; and the lowest mode of the waves that double the cell, at q = (0, 0, 1/2), is 89 cm⁻¹, moving the atoms mostly along a, with 31% of its kinetic energy on O (11% on O1 and 11% on O2), 31% on Sc, 22% on Mn and 16% on Cr. A mode can be low because its atoms are heavy, so these shares needn't show which atom is held most loosely.", "A separate calculation of its harmonic spectrum, by frozen waves, found no imaginary mode at its own wavevectors."]}, "run_times": {"this_property": ["Drawing of randomly displaced supercells: 2 s on 4 vCPUs (AMD EPYC).", "r²SCAN+U single point, 74 runs (spin-polarised): from 28 s (60 atoms, 12 k-points) to 2.9 min (100 atoms, 18 k-points) on 16 vCPUs, summing to 80 min.", "PBEsol+U single point, 4 runs (20 atoms, spin-polarised): from 10 s (24 k-points, light settings) to 14 s (48 k-points) on 4 vCPUs, summing to 48 s.", "PBEsol+U single point (20 atoms, 200 k-points, spin-polarised): 16 s on 16 vCPUs (AMD EPYC).", "PBEsol+U search for the lowest filling of the orbitals, 2 runs (20 atoms, 12 k-points, spin-polarised, light settings): 8 to 10 s each on 4 vCPUs.", "PBEsol+U relaxation (20 atoms, 48 k-points, spin-polarised, 6 steps): 25 s on 16 vCPUs (Intel Xeon).", "PBEsol+U single point with band energies, 3 runs (20 atoms, 200 k-points, spin-polarised): from 26 s (bands at 15 k-points) to 50 s (bands at 29 k-points) on 16 vCPUs, summing to 1.8 min.", "PBEsol+U DFPT permittivity and Born charges with their ground state (20 atoms, 120 k-points, further k-points of its own for the field's response, spin-polarised): 1.7 min on 16 vCPUs (Intel Xeon).", "phono3py and FourPhonon, phonon Boltzmann transport with three-phonon scattering and randomly sampled four-phonon processes, after a fit of force constants to given forces (20 atoms, 315 three-phonon q-points): 4.0 min on 16 vCPUs (AMD EPYC).", "Together these used 24 vCPU-hours."]}}